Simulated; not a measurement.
{"property": "formation energy and charge levels of a defect in a 2D semiconductor or insulator", "host": "monolayer h-BN (honeycomb)", "formula": "BN", "defect": "Na on a site of N", "symbol": "Na_N", "series": ["Atoms on a site of N, in monolayer h-BN, with what is put in changing", "Monolayers with Na on the site of an anion, with the host changing"], "method": "Plane-wave PAW DFT in our DFT code, on a free-standing monolayer that repeats only in its plane, with no symmetry and no vibrations. r²SCAN+rVV10 made 78 rough relaxations in a cell of 50 sites at one k-point, from different sites, remade bonds, random moves and net spins, and from the lowest neutral shapes among 120 relaxations in a learned potential. The search had no starts from the learned potential PET-MAD. In 3,051 other cases its starts gave a neutral form over 0.1 eV (4% of a typical gap) below the other first starts' in 1.0%, and such a form of another defect in 2.4%. That test covered only neutral states. r²SCAN+rVV10 relaxed the lowest few at each charge in the main cell of 162 sites at Γ, and HSE06, which has no dispersion here, relaxed the lowest few of those, and each charge's shape at the next. r²SCAN+rVV10 also tried HSE06's lowest. rev-vdW-DF2 relaxed only r²SCAN+rVV10's lowest, or failing that HSE06's. Each of these three functionals has its own lattice, which is held. Forces were brought under 0.025 eV/Å. The charges from −2 to +2 were tried. The screened hybrid is a single point on HSE06's structure. It is r²SCAN with a share of exact exchange that follows the sheet's calculated screening, from 18% at short range to 100% at long range. Spin–orbit coupling is only in the values that name it, which are single points with any moment along the normal. Each listed charge's lowest state in the main cell was tested by our DFT code's search for lower electronic states. A charged cell is corrected to a lone defect by our own form of the dielectric-slab correction (after Komsa and others, Phys. Rev. X 4, 031044), with r²SCAN+rVV10's static polarisabilities and the far atoms' potentials.", "lab_check_and_known_error": "This kind missed its lab check for levels, sites and ionisation energies, and passed it for the type of doping. The levels were measured by tunnelling in Mo and W dichalcogenides on substrates, while these sheets are free, and are themselves uncertain by 0.1 to 0.35 eV. With spin–orbit shifts added, HSE06's one-electron levels missed 21 measured depths by 0.30 eV on average (14% of the gap, against a mark of 10%), mostly by being shallower, and ordered 87% of clearly different pairs rightly. Its charge transition levels missed 12 by 0.29 eV (15%), the screened hybrid's by 0.27 (14%), and both ordered only 55% rightly. HSE06 had the measured type of doping in 24 of 26 cases, and the site, shape or spin in 10 of 14, some of them measured on thicker crystals, and two hosts' ionisation energies missed by 3% on average. Before doubtful measurements were set aside those were 25 of 29, 10 of 15 and, for three hosts, 6%. No formation energy was checked against a measurement. In r²SCAN+rVV10, and mostly in Mo and W dichalcogenides, a cell about twice as large moved formation energies and levels by 0.02 eV on average (under 1% of the mean energy or gap), though a shallow carrier's can move by 0.2. In that functional VASP repeated 49 formation energies to 0.02 eV on average (0.7% of their mean size), and 99 levels to under 0.01 eV (0.3% of the gap). In 59 cases from across this kind, a search with three times the starts found an HSE06 state that was over 0.1 eV lower (4% of a typical gap) at 10 of 195 charges, by up to 0.85 eV, though at none in a Mo or W dichalcogenide.", "definitions": "A defect counts as named while its guests stay near their sites and no other atom leaves its own by most of a bond. Other defects of the same atoms, such as swaps, weren't searched in full. Charge transition levels are thermodynamic, between the lowest shapes and spins found at each charge, and include the weakly screened energy of charging a sheet in vacuum. Of the band gaps, only the screened hybrid's and G₀W₀'s have that energy too, so a level just beyond another method's edge (a negative depth) can be inside a free sheet's gap. The screened hybrid's depths can be a few tenths of an eV too large, as its gap is mostly wider than G₀W₀'s and lacks spin–orbit coupling. A substrate or a dielectric would narrow the gap, and make donors and acceptors shallower. A carrier spreads over the cell if its mean weight on the outer half of the atoms is over 60% of that on all. A charge that is only such a carrier isn't counted, and a method that doesn't hold a charge has no value for its levels. A defect that is positive at mid-gap acts as a donor, and one that is negative as an acceptor, while a neutral one may still be a deep trap. There two charges are given where a level lies within 0.1 eV, and a neutral defect's spread carrier counts as given up. The screening length is 2π times the in-plane polarisability. One-electron levels are Kohn–Sham eigenvalues above that method's valence band, aligned by the far atoms with no charge correction. They're among the ten bands on either side of the last filled one, less those that spread over the cell. Without spin or spin–orbit coupling each holds two electrons. HSE06's solid reservoirs have r²SCAN+rVV10's cells, which are scaled to its own minimum unless they hold layers, chains or molecules. In a limit that is rich in one of the host's elements, the monolayer sets the other's, and no further compound is considered. A method in which the monolayer is unstable against its elements has no such limits. Heights count from the bent sheet, and nearest atoms are in Å from the defect's middle, with z along the normal. Moments are Hirshfeld's. A small v is a vacancy.", "notes": ["The bottom of this sheet's conduction band is a weakly bound state near the vacuum level, so depths from it are less sure.", "Na_N(0) is counted, in r²SCAN+rVV10 and the runs that start from it, with another shape. There: One Na lies 2.30 Å along the normal and 0.80 Å sideways from a site of N, with 3 B at 2.70 (×2) and 2.78 Å and 2 N at 2.81 Å. Around a taken site of N, B–B has closed from 2.50 to 1.96 Å. The sheet bends by 0.5 Å across the cell.", "Na_N(0) ended with another shape in rev-vdW-DF2 than it started with.", "Na_N(-1) is counted, in r²SCAN+rVV10 and the runs that start from it, with another shape. There: One Na lies 2.64 Å from the sheet's middle plane, in a hollow, with 3 B at 2.86, 2.98 and 3.05 Å. A site of N is empty, and around it B–B is 1.92 and 2.41 (×2) Å, against 2.50 Å in the perfect sheet. Of the host's atoms, these have drawn together: B–B from 2.50 to 1.92 Å. The sheet bends by 0.5 Å across the cell.", "At the charge +2 the atoms ended in HSE06 as another defect than when neutral, or didn't settle, so the levels and the stable charges leave it out.", "At the charge -2, HSE06 didn't hold a further electron at the defect."], "host_values": {"lattice_constants_Å": {"HSE06": [2.495], "r²SCAN+rVV10": [2.499], "rev-vdW-DF2": [2.509]}, "bonds_in_HSE06_Å": {"B–N": [1.44]}, "band_gap_eV": {"HSE06": 5.67, "screened hybrid": 7.72, "r²SCAN+rVV10": 5.21, "rev-vdW-DF2": 4.36, "r²SCAN+rVV10 with spin–orbit coupling": 5.21, "G₀W₀ from r²SCAN, on HSE06's structure": 7.34}, "valence_band_from_the_vacuum_eV": {"HSE06": -6.57, "screened hybrid": -7.85, "r²SCAN+rVV10": -6.04, "rev-vdW-DF2": -5.97, "r²SCAN+rVV10 with spin–orbit coupling": -6.04}, "static_screening_length_in_r²SCAN+rVV10_Å": 8.6, "formation_energy_eV_per_formula_unit": {"HSE06": -2.67, "r²SCAN+rVV10": -2.69, "rev-vdW-DF2": -2.55}}, "formation_energy_when_neutral_eV": {"caution": "Some of these results are doubtful; see the notes after them.", "from bcc Na and N₂ gas": {"HSE06": 8.14, "r²SCAN+rVV10": 8.05, "rev-vdW-DF2": 7.6}, "on the two limits": "They are lower bounds, since a guest's own compounds with the host's elements may form first, which can raise them by several eV.", "B-rich, with Na from bcc Na": {"HSE06": 5.48, "r²SCAN+rVV10": 5.36, "rev-vdW-DF2": 5.05}, "N-rich, with Na from bcc Na": {"HSE06": 8.14, "r²SCAN+rVV10": 8.05, "rev-vdW-DF2": 7.6}, "notes_on_the_results": {"caution": ["At the charge 0, r²SCAN+rVV10 has another shape or spin than HSE06, and rev-vdW-DF2 starts from that."]}}, "charge_with_the_Fermi_level_at_mid_gap": {"HSE06": "0", "screened hybrid": "0", "r²SCAN+rVV10": "0", "rev-vdW-DF2": "0"}, "charges_stable_within_the_gap": {"HSE06": [1, 0, -1], "screened hybrid": [1, 0, -1]}, "charge_transition_levels": [{"transition": "(+1/0)", "caution": "Some of these results are doubtful; see the notes after them.", "from_the_vacuum_eV": {"HSE06": -4.41, "screened hybrid": -4.3, "r²SCAN+rVV10": -4.33, "rev-vdW-DF2": -4.71, "r²SCAN+rVV10 with spin–orbit coupling": -4.33}, "above_the_valence_band_eV": {"HSE06": 2.15, "screened hybrid": 3.55, "r²SCAN+rVV10": 1.71, "rev-vdW-DF2": 1.26, "r²SCAN+rVV10 with spin–orbit coupling": 1.71}, "below_the_conduction_band_eV": {"HSE06": 3.51, "screened hybrid": 4.17, "r²SCAN+rVV10": 3.49, "rev-vdW-DF2": 3.1, "r²SCAN+rVV10 with spin–orbit coupling": 3.49}, "notes_on_the_results": {"caution": ["At the charge 0, r²SCAN+rVV10 has another shape or spin than HSE06, and rev-vdW-DF2 starts from that."]}}, {"transition": "(0/-1)", "caution": "Some of these results are doubtful; see the notes after them.", "from_the_vacuum_eV": {"HSE06": -1.39, "screened hybrid": -1.38, "r²SCAN+rVV10": -1.43, "rev-vdW-DF2": -1.7, "r²SCAN+rVV10 with spin–orbit coupling": -1.43}, "above_the_valence_band_eV": {"HSE06": 5.18, "screened hybrid": 6.47, "r²SCAN+rVV10": 4.61, "rev-vdW-DF2": 4.27, "r²SCAN+rVV10 with spin–orbit coupling": 4.61}, "below_the_conduction_band_eV": {"HSE06": 0.49, "screened hybrid": 1.25, "r²SCAN+rVV10": 0.59, "rev-vdW-DF2": 0.09, "r²SCAN+rVV10 with spin–orbit coupling": 0.59}, "notes_on_the_results": {"caution": ["In HSE06, the screened hybrid, r²SCAN+rVV10, rev-vdW-DF2 and r²SCAN+rVV10 with spin–orbit coupling electrons reach far into the cell's vacuum, so that state may not be bound. At the charge 0, r²SCAN+rVV10 has another shape or spin than HSE06, and rev-vdW-DF2 starts from that. At the charge -1, r²SCAN+rVV10 has another shape or spin than HSE06, and rev-vdW-DF2 starts from that."]}}], "agreement_of_the_methods": "HSE06, r²SCAN+rVV10 and rev-vdW-DF2 agree on the sign of the formation energy from the elements, and span 0.54 eV, or 7% of the largest. HSE06, screened hybrid, r²SCAN+rVV10 and rev-vdW-DF2 agree on its charge at mid-gap. From the vacuum, the 4 functionals' (+1/0) levels span 0.41 eV, or 7% of HSE06's gap. From the vacuum, the 4 functionals' (0/-1) levels span 0.32 eV, or 6% of HSE06's gap.", "states": [{"charge": 1, "method": "HSE06", "net_spin_μB": 1, "structure": "One Na lies 2.43 Å from the sheet's middle plane, in a hollow, with 3 B at 2.67 and 2.85 (×2) Å and 2 N at 2.75 and 2.79 Å. A site of N is empty, and around it B–B is 2.23, 2.47 and 2.51 Å, against 2.50 Å in the perfect sheet. The sheet bends by 0.3 Å across the cell.", "largest_moments_μB": ["B 0.33", "B 0.13", "Na 0.12", "B 0.12", "N 0.05"], "Bader_charges_e": ["Na +0.88"], "one_electron_levels_in_the_gap_eV": {"HSE06": ["1.55: up, filled, 65% on B, 23% on N, 12% on Na", "3.80: up, empty, 71% on Na, 18% on B, 11% on N", "4.58: up, empty, 70% on B, 21% on N, 9% on Na", "5.20: up, empty, 64% on B, 23% on N, 14% on Na", "5.57: up, empty, 55% on B, 26% on N, 19% on Na", "5.63: up, empty, 41% on B, 31% on N, 28% on Na", "3.27: down, empty, 59% on B, 24% on Na, 17% on N", "4.17: down, empty, 57% on Na, 29% on B, 14% on N", "5.08: down, empty, 68% on B, 21% on N, 11% on Na", "5.51: down, empty, 61% on B, 26% on N, 13% on Na"], "r²SCAN+rVV10 with spin–orbit coupling": ["1.27: filled", "2.72: empty", "3.54: empty", "3.82: empty", "3.87: empty", "4.41: empty", "4.46: empty", "4.81: empty", "4.90: empty", "4.95: empty", "4.98: empty", "5.06 (×2): empty", "5.14 (×2): empty", "5.19: empty"]}, "charge_correction_eV": 0.99, "nearest_atoms": ["Na 0.12 0.73 -2.56", "B 1.04 -0.14 0.00", "B -0.06 -2.08 0.03", "B -1.38 -0.01 -0.48", "N 1.06 1.33 -0.05", "N -1.31 -2.80 0.03", "N 2.34 -0.76 -0.11", "N 1.13 -2.87 -0.05", "N -2.59 -0.73 -0.26", "N -1.37 1.42 -0.30", "B -0.14 2.13 -0.08", "B -2.60 -2.15 -0.09", "B 2.40 -2.20 -0.08"], "next_states_found": [{"higher_by_eV": {"HSE06": 0.02}, "net_spin_μB": 1, "structure": "One Na lies 2.50 Å along the normal and 0.46 Å sideways from a site of N, with 3 B at 2.84 and 2.87 (×2) Å. The sheet bends by 0.3 Å across the cell."}]}, {"charge": 0, "method": "HSE06", "net_spin_μB": 0, "structure": "One Na lies 2.49 Å along the normal and 0.46 Å sideways from a site of N, with 3 B at 2.65 and 2.88 (×2) Å. Around a taken site of N, B–B has closed from 2.50 to 1.98 Å. The sheet bends by 0.5 Å across the cell.", "Bader_charges_e": ["Na +0.77"], "one_electron_levels_in_the_gap_eV": {"HSE06": ["2.46: filled, 65% on B, 19% on N, 16% on Na", "4.46: empty, 66% on Na, 23% on B, 11% on N", "5.39: empty, 59% on B, 21% on N, 20% on Na"], "r²SCAN+rVV10 with spin–orbit coupling": ["2.22 (×2): filled", "4.04 (×2): empty", "4.92 (×2): empty"]}, "nearest_atoms": ["Na 0.20 -0.11 2.58", "B 0.91 0.61 -0.10", "B -0.08 -1.10 -0.10", "B -1.45 0.84 0.74", "N 0.96 2.13 -0.14", "N -1.37 -1.90 -0.13", "N 2.27 0.07 0.15", "N 1.06 -2.01 0.14", "N -1.45 2.25 0.40", "N -2.68 0.12 0.41", "B -2.66 -1.27 0.08", "B -0.23 2.93 0.07", "B 2.33 -1.35 0.16"]}, {"charge": -1, "method": "HSE06", "net_spin_μB": 1, "structure": "One Na lies 2.83 Å from the sheet's middle plane, bridging two atoms, with 2 B at 2.85 and 3.07 Å. A site of N is empty, and around it B–B is 1.93, 2.29 and 2.45 Å, against 2.50 Å in the perfect sheet. The sheet bends by 0.5 Å across the cell.", "largest_moments_μB": ["Na 0.78"], "Bader_charges_e": ["Na +0.07"], "one_electron_levels_in_the_gap_eV": {"HSE06": ["0.38: up, filled, 86% on N, 14% on B", "3.09: up, filled, 70% on B, 19% on N, 11% on Na", "4.59: up, filled, 76% on Na, 15% on B, 8% on N", "0.38: down, filled, 86% on N, 14% on B", "3.15: down, filled, 72% on B, 19% on N, 9% on Na"], "r²SCAN+rVV10 with spin–orbit coupling": ["0.38 (×2): filled", "2.83: filled", "2.88: filled", "4.12: filled", "4.74: empty", "5.20: empty"]}, "charge_correction_eV": 1.07, "nearest_atoms": ["Na 0.09 -0.18 2.89", "B 0.00 -0.96 -0.08", "B 1.02 0.68 -0.22", "B -1.28 0.82 0.60", "N -1.27 -1.83 -0.21", "N 1.08 2.20 -0.22", "N 1.15 -1.90 0.23", "N -1.31 2.27 0.36", "N 2.38 0.15 0.08", "N -2.56 0.17 0.29", "B -0.10 2.98 0.04", "B -2.55 -1.22 -0.02", "B 2.42 -1.27 0.21"]}], "lowest_neutral_shapes_of_the_search": [{"method": "r²SCAN+rVV10, roughly, in the small cell", "above_the_lowest_eV": 0.0, "net_spin_μB": 0, "structure": "One Na lies 2.32 Å along the normal and 0.70 Å sideways from a site of N, with 3 B at 2.72 Å. Around a taken site of N, B–B has closed from 2.50 to 2.02 Å. The sheet bends by 0.3 Å across the cell."}, {"method": "r²SCAN+rVV10, roughly, in the small cell", "above_the_lowest_eV": 1.88, "net_spin_μB": 0, "structure": "One N lies 1.22 Å along the normal and 0.55 Å sideways from a site of N, with 2 B at 1.38 and 1.44 Å and 1 Na at 2.19 Å. From it, that site's other neighbours are 1 B at 2.60 Å. One B lies 0.35 Å along the normal and 0.77 Å sideways from a site of N, with 2 N at 1.38 and 1.59 Å, 1 B at 1.68 Å and 1 Na at 2.60 Å. One Na lies 2.15 Å along the normal and 0.90 Å sideways from a site of B, with 3 N at 2.19, 2.56 and 2.78 Å and 3 B at 2.60, 2.75 and 2.79 Å. A site of N is empty, and around it B–B is 2.09 Å, against 2.50 Å in the perfect sheet. The sheet bends by 0.5 Å across the cell."}], "run_times": ["r²SCAN+rVV10 single point in our DFT code (50 atoms): 9 s on 4 vCPUs (AMD EPYC).", "r²SCAN+rVV10 rough relaxations of the search, up to eight in turn, in our DFT code, 17 runs (50 atoms): 52 to 2,792 s each on 4 vCPUs (AMD EPYC 9755).", "relaxations with a learned potential, and not DFT (50 atoms): 7 s on one shared H100.", "r²SCAN+rVV10 single point in our DFT code, 6 runs (162 atoms): 28 to 196 s each on 16 vCPUs (AMD EPYC, AMD EPYC 9755, Intel Xeon 6975P-C).", "r²SCAN+rVV10 relaxation in our DFT code, 16 runs (162 atoms): 224 to 2,635 s each on 16 vCPUs (AMD EPYC 9755, Intel Xeon 6975P-C).", "HSE06 single point in our DFT code (162 atoms): 16 s on one H200.", "HSE06 relaxation in our DFT code, 18 runs (162 atoms): 18 to 84 s each on one H100.", "HSE06 search for a lower electronic state in our DFT code, 6 runs (162 atoms): 30 to 125 s each on one H100.", "r²SCAN+rVV10 search for a lower electronic state in our DFT code, 6 runs (162 atoms): 231 to 3,853 s each on 16 vCPUs (AMD EPYC 9755, Intel Xeon 6975P-C, Intel Xeon Platinum 8488C).", "screened hybrid single point in our DFT code (162 atoms): 33 s on one H200.", "screened hybrid single point with a search for a lower electronic state in our DFT code, 4 runs (162 atoms): 39 to 105 s each on one H100.", "rev-vdW-DF2 single point in our DFT code (162 atoms): 27 s on 16 vCPUs (AMD EPYC).", "rev-vdW-DF2 relaxation with a search for a lower electronic state in our DFT code, 4 runs (162 atoms): 202 to 1,191 s each on 16 vCPUs (AMD EPYC 9755).", "r²SCAN+rVV10 spin–orbit single point in our DFT code (162 atoms): 14 s on one H200.", "r²SCAN+rVV10 spin–orbit single point with a search for a lower electronic state in our DFT code, 4 runs (162 atoms): 11 to 37 s each on one H100."]}